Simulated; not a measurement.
{"formula": "Rb2ReOCl5", "space_group": "I4mm", "property": "band gap", "method": {"name": "HSE06, without phonons or spin–orbit coupling, but for the values that name the coupling", "program": "dft", "known_error": "In our tests on 25 oxides of early transition metals to which it gave 2 to 4 eV, HSE06 missed the measured gap, mostly an edge of absorption, by 0.4 eV on average, and was usually too wide."}, "notes": ["The change that spin–orbit coupling makes to the gap is from HSE06 made self-consistent with it.", "Coordinates of k are in the reciprocal axes of the conventional cell."], "values": {"band_gap_eV": 2.15, "gap_type": "direct", "valence_top_at": "zone-boundary point k = (0.5, 0.5, 0)", "conduction_bottom_at": "zone-boundary point k = (0.5, 0.5, 0)", "least_direct_gap_eV": 2.15, "band_gap_with_spin_orbit_eV": 2.13, "gap_type_with_spin_orbit": "indirect", "least_direct_gap_with_spin_orbit_eV": 2.21}, "structure": {"cell": {"a": 7.092, "c": 9.222}, "sites": [["Rb", "4b", 0, 0.5, 0], ["Re", "2a", 0, 0, 0.2268], ["O", "2a", 0, 0, 0.0449], ["Cl", "2a", 0, 0, 0.4929], ["Cl", "8c", 0.2371, 0.2371, 0.25]], "relaxed_in": "r²SCAN+rVV10", "starting_structure": "a calculated one from the Alexandria database"}, "ground_state": {"method": "r²SCAN+rVV10", "program": "dft", "energy_above_hull_meV_per_atom": 49, "band_gap_eV": 0.9, "band_gap_with_spin_orbit_eV": 0.86, "magnetic_order": "none"}, "run_times": {"this_property": ["HSE06 single point with band energies (9 atoms, 75 k-points, bands at 4 k-points): 24 s on 16 vCPUs (Intel Xeon).", "HSE06 single point (9 atoms, 16 k-points): 8 s on 16 vCPUs (Intel Xeon).", "HSE06+SOC single point (9 atoms, 16 k-points): 50 s on 16 vCPUs (Intel Xeon).", "Together these used 22 vCPU-minutes."]}}